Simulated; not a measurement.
{"material": "amorphous La₀.₉Si₀.₁O₁.₁₃N₀.₂₈ on GaN", "family": "amorphous insulators on GaN and silicon carbide", "design": {"channel": "GaN", "host": "La", "guest": "Si", "share": 0.1, "nitrogen": 0.2}, "what": "one periodic stack of amorphous La₀.₉Si₀.₁O₁.₁₃N₀.₂₈ and GaN(0001), with two interfaces", "formula": "Ga120La37H18N133O53Si4", "method": "Quenched from the melt with the learned potential PET-MAD, and partly relaxed in r²SCAN with the channel's inner planes held. The barriers use this stack's line-up, HSE06 edges for the channel, and dielectric-dependent PBE0 edges for the vibrating glass. The channel is two mirrored halves, whose backs are capped with hydrogen and face each other across a gap.", "check_against_measurements": {"summary": "Barriers for holes were compared with 18 photoemission values from three groups, mostly of simple oxides on GaN. A change of insulator within one group's values was 0.63 eV off, against 1.03 eV for predicting no change, but among the metal oxides alone it was hardly better than predicting no change. Barriers for electrons failed the same check (1.6 eV off, no better than no change), and oxynitrides, the interface's own dipole and the other properties are unchecked.", "properties": {"barrier for holes": {"bar": "missed, with an error in a change of 0.63 eV, where 0.5 was allowed and predicting no change gives 1.03", "least_change_taken_as_resolved": "0.65 eV"}}, "failed": {"barrier for electrons": "an error in a change of 1.63 eV, against a bar of 0.50 and 1.60 for predicting no change"}}, "known_limit": "Against 12 measured cases on GaN and SiC, ten of this method's conduction edges were within about 0.8 eV, as often high as low. MgO's was about 3 eV too low, and that of an oxide of Al and Ti 1.5 eV too high. So a change in the barrier for electrons between insulators was no better than predicting none.", "caveats": ["By our own rule, a cell is partly crystallised if its cations' strongest Bragg peak is over half a perfect crystal's. Glassy ones have 0.15 to 0.4 of it, and some lie between.", "The hybrid's gaps of these glasses can miss those of real films by about 2 eV either way. Silica's is 9.9 eV against a measured 8.9 (Afanas'ev and Stesmans, 2000), and MgO's barriers on GaN are 2.3 eV for holes and 0.1 for electrons, against a measured 1.2 and 2.8 (Supardan and colleagues, 2019)."], "against_photoemission": "This very pair wasn't compared. In the check's La₂O₃ on GaN, the barrier for holes is 0.97 eV below one group's measured value. Nitrogen moves the valence edge, and this design may miss by another amount.", "quench_ps": 13.8, "partly_crystallised": false, "strongest_bragg_peak_of_the_cations": 0.437, "barriers_ev": {"electrons": 1.25, "holes": -0.706}, "r2scan_gap_at_one_k_point_ev": 1.002, "largest_force_left_ev_angstrom": 0.183, "structure_from_learned_potential": {"lattice_angstrom": [[9.567, 5.524, 0.0], [-9.567, 5.524, 0.0], [0.0, 0.0, 48.927]], "sites_fractional": [["Ga", 0.0026, 0.5114, 0.5751], ["Ga", 0.1657, 0.8328, 0.5637], ["Ga", 0.9918, 0.9971, 0.5775], ["Ga", 0.1624, 0.3363, 0.5761], ["Ga", 0.3347, 0.6708, 0.5728], ["Ga", 0.3365, 0.1704, 0.5752], ["Ga", 0.4981, 0.498, 0.5772], ["Ga", 0.6665, 0.8337, 0.5724], ["Ga", 0.5033, 0.9989, 0.566], ["Ga", 0.6733, 0.3349, 0.5735], ["Ga", 0.8297, 0.6662, 0.5664], ["Ga", 0.8302, 0.1579, 0.5764], ["N", 0.1681, 0.6674, 0.5586], ["N", 0.3347, 0.0014, 0.5604], ["N", 0.1645, 0.165, 0.5628], ["N", 0.3334, 0.5012, 0.5619], ["N", 0.5, 0.8324, 0.5582], ["N", 0.5034, 0.3351, 0.5615], ["N", 0.6618, 0.6624, 0.56], ["N", 0.8343, 0.9987, 0.5592], ["N", 0.6685, 0.1664, 0.56], ["N", 0.8363, 0.5035, 0.5594], ["N", 0.9988, 0.8351, 0.5603], ["N", 0.9943, 0.3369, 0.5624], ["Ga", 0.1666, 0.6632, 0.5188], ["Ga", 0.3351, 0.0033, 0.5186], ["Ga", 0.1655, 0.1666, 0.522], ["Ga", 0.3332, 0.4987, 0.5214], ["Ga", 0.5002, 0.8316, 0.5188], ["Ga", 0.5007, 0.3346, 0.5213], ["Ga", 0.6633, 0.6654, 0.5197], ["Ga", 0.8341, 0.0009, 0.5204], ["Ga", 0.6701, 0.1687, 0.5197], ["Ga", 0.8342, 0.4989, 0.5194], ["Ga", 0.9982, 0.8356, 0.5187], ["Ga", 0.9992, 0.333, 0.5218], ["N", 0.0, 0.5, 0.5073], ["N", 0.1667, 0.8333, 0.5073], ["N", 0.0, 0.0, 0.5073], ["N", 0.1667, 0.3333, 0.5073], ["N", 0.3333, 0.6667, 0.5073], ["N", 0.3333, 0.1667, 0.5073], ["N", 0.5, 0.5, 0.5073], ["N", 0.6667, 0.8333, 0.5073], ["N", 0.5, 0.0, 0.5073], ["N", 0.6667, 0.3333, 0.5073], ["N", 0.8333, 0.6667, 0.5073], ["N", 0.8333, 0.1667, 0.5073], ["Ga", 0.0, 0.5, 0.4673], ["Ga", 0.1667, 0.8333, 0.4673], ["Ga", 0.0, 0.0, 0.4673], ["Ga", 0.1667, 0.3333, 0.4673], ["Ga", 0.3333, 0.6667, 0.4673], ["Ga", 0.3333, 0.1667, 0.4673], ["Ga", 0.5, 0.5, 0.4673], ["Ga", 0.6667, 0.8333, 0.4673], ["Ga", 0.5, 0.0, 0.4673], ["Ga", 0.6667, 0.3333, 0.4673], ["Ga", 0.8333, 0.6667, 0.4673], ["Ga", 0.8333, 0.1667, 0.4673], ["N", 0.1667, 0.6667, 0.4542], ["N", 0.3333, 1.0, 0.4542], ["N", 0.1667, 0.1667, 0.4542], ["N", 0.3333, 0.5, 0.4542], ["N", 0.5, 0.8333, 0.4542], ["N", 0.5, 0.3333, 0.4542], ["N", 0.6667, 0.6667, 0.4542], ["N", 0.8333, 1.0, 0.4542], ["N", 0.6667, 0.1667, 0.4542], ["N", 0.8333, 0.5, 0.4542], ["N", 0.0, 0.8333, 0.4542], ["N", 1.0, 0.3333, 0.4542], ["Ga", 0.1667, 0.6667, 0.4142], ["Ga", 0.3333, 1.0, 0.4142], ["Ga", 0.1667, 0.1667, 0.4142], ["Ga", 0.3333, 0.5, 0.4142], ["Ga", 0.5, 0.8333, 0.4142], ["Ga", 0.5, 0.3333, 0.4142], ["Ga", 0.6667, 0.6667, 0.4142], ["Ga", 0.8333, 1.0, 0.4142], ["Ga", 0.6667, 0.1667, 0.4142], ["Ga", 0.8333, 0.5, 0.4142], ["Ga", 0.0, 0.8333, 0.4142], ["Ga", 1.0, 0.3333, 0.4142], ["N", 0.0, 0.5, 0.4011], ["N", 0.1667, 0.8333, 0.4011], ["N", 0.0, 0.0, 0.4011], ["N", 0.1667, 0.3333, 0.4011], ["N", 0.3333, 0.6667, 0.4011], ["N", 0.3333, 0.1667, 0.4011], ["N", 0.5, 0.5, 0.4011], ["N", 0.6667, 0.8333, 0.4011], ["N", 0.5, 0.0, 0.4011], ["N", 0.6667, 0.3333, 0.4011], ["N", 0.8333, 0.6667, 0.4011], ["N", 0.8333, 0.1667, 0.4011], ["Ga", 0.0, 0.5, 0.3611], ["Ga", 0.1667, 0.8333, 0.3611], ["Ga", 0.0, 0.0, 0.3611], ["Ga", 0.1667, 0.3333, 0.3611], ["Ga", 0.3333, 0.6667, 0.3611], ["Ga", 0.3333, 0.1667, 0.3611], ["Ga", 0.5, 0.5, 0.3611], ["Ga", 0.6667, 0.8333, 0.3611], ["Ga", 0.5, 0.0, 0.3611], ["Ga", 0.6667, 0.3333, 0.3611], ["Ga", 0.8333, 0.6667, 0.3611], ["Ga", 0.8333, 0.1667, 0.3611], ["N", 0.1667, 0.6667, 0.348], ["N", 0.3333, 1.0, 0.348], ["N", 0.1667, 0.1667, 0.348], ["N", 0.3333, 0.5, 0.348], ["N", 0.5, 0.8333, 0.348], ["N", 0.5, 0.3333, 0.348], ["N", 0.6667, 0.6667, 0.348], ["N", 0.8333, 1.0, 0.348], ["N", 0.6667, 0.1667, 0.348], ["N", 0.8333, 0.5, 0.348], ["N", 0.0, 0.8333, 0.348], ["N", 1.0, 0.3333, 0.348], ["H", 0.3333, 1.0, 0.3272], ["H", 0.1667, 0.1667, 0.3272], ["H", 0.3333, 0.5, 0.3272], ["H", 0.5, 0.8333, 0.3272], ["H", 0.6667, 0.6667, 0.3272], ["H", 0.6667, 0.1667, 0.3272], ["H", 0.8333, 0.5, 0.3272], ["H", 0.0, 0.8333, 0.3272], ["H", 1.0, 0.3333, 0.3272], ["Ga", 0.0044, 0.5003, 0.0091], ["Ga", 0.1483, 0.8166, 0.996], ["Ga", 0.9959, 0.9963, 0.9989], ["Ga", 0.1723, 0.3344, 0.9981], ["Ga", 0.3436, 0.6654, 0.9958], ["Ga", 0.3321, 0.1699, 0.9981], ["Ga", 0.5224, 0.5018, 0.0035], ["Ga", 0.6693, 0.8328, 0.0003], ["Ga", 0.5028, 0.0023, 0.9979], ["Ga", 0.6635, 0.3529, 0.9982], ["Ga", 0.8145, 0.6475, 0.0033], ["Ga", 0.8318, 0.1722, 0.0005], ["N", 0.1748, 0.6666, 0.0122], ["N", 0.325, 0.9911, 0.0086], ["N", 0.1617, 0.1632, 0.0122], ["N", 0.3431, 0.4992, 0.0114], ["N", 0.5016, 0.8363, 0.0117], ["N", 0.4955, 0.3254, 0.0159], ["N", 0.6679, 0.6745, 0.0174], ["N", 0.8329, 0.005, 0.0124], ["N", 0.664, 0.1761, 0.0109], ["N", 0.8372, 0.4956, 0.0158], ["N", 0.9894, 0.8248, 0.0121], ["N", 0.0045, 0.3322, 0.0133], ["Ga", 0.1712, 0.6703, 0.0532], ["Ga", 0.3323, 0.9992, 0.0512], ["Ga", 0.1666, 0.1663, 0.0523], ["Ga", 0.3347, 0.5002, 0.0521], ["Ga", 0.5003, 0.8336, 0.0521], ["Ga", 0.4992, 0.3316, 0.0543], ["Ga", 0.6664, 0.6681, 0.0555], ["Ga", 0.8334, 0.9999, 0.0527], ["Ga", 0.6654, 0.1683, 0.0521], ["Ga", 0.8316, 0.4988, 0.0552], ["Ga", 0.9992, 0.8329, 0.0525], ["Ga", 0.0008, 0.3306, 0.054], ["N", 0.0, 0.5, 0.0662], ["N", 0.1667, 0.8333, 0.0662], ["N", 0.0, 0.0, 0.0662], ["N", 0.1667, 0.3333, 0.0662], ["N", 0.3333, 0.6667, 0.0662], ["N", 0.3333, 0.1667, 0.0662], ["N", 0.5, 0.5, 0.0662], ["N", 0.6667, 0.8333, 0.0662], ["N", 0.5, 0.0, 0.0662], ["N", 0.6667, 0.3333, 0.0662], ["N", 0.8333, 0.6667, 0.0662], ["N", 0.8333, 0.1667, 0.0662], ["Ga", 0.0, 0.5, 0.1062], ["Ga", 0.1667, 0.8333, 0.1062], ["Ga", 0.0, 0.0, 0.1062], ["Ga", 0.1667, 0.3333, 0.1062], ["Ga", 0.3333, 0.6667, 0.1062], ["Ga", 0.3333, 0.1667, 0.1062], ["Ga", 0.5, 0.5, 0.1062], ["Ga", 0.6667, 0.8333, 0.1062], ["Ga", 0.5, 0.0, 0.1062], ["Ga", 0.6667, 0.3333, 0.1062], ["Ga", 0.8333, 0.6667, 0.1062], ["Ga", 0.8333, 0.1667, 0.1062], ["N", 0.1667, 0.6667, 0.1192], ["N", 0.3333, 1.0, 0.1192], ["N", 0.1667, 0.1667, 0.1192], ["N", 0.3333, 0.5, 0.1192], ["N", 0.5, 0.8333, 0.1192], ["N", 0.5, 0.3333, 0.1192], ["N", 0.6667, 0.6667, 0.1192], ["N", 0.8333, 1.0, 0.1192], ["N", 0.6667, 0.1667, 0.1192], ["N", 0.8333, 0.5, 0.1192], ["N", 0.0, 0.8333, 0.1192], ["N", 1.0, 0.3333, 0.1192], ["Ga", 0.1667, 0.6667, 0.1592], ["Ga", 0.3333, 1.0, 0.1592], ["Ga", 0.1667, 0.1667, 0.1592], ["Ga", 0.3333, 0.5, 0.1592], ["Ga", 0.5, 0.8333, 0.1592], ["Ga", 0.5, 0.3333, 0.1592], ["Ga", 0.6667, 0.6667, 0.1592], ["Ga", 0.8333, 1.0, 0.1592], ["Ga", 0.6667, 0.1667, 0.1592], ["Ga", 0.8333, 0.5, 0.1592], ["Ga", 0.0, 0.8333, 0.1592], ["Ga", 1.0, 0.3333, 0.1592], ["N", 0.0, 0.5, 0.1723], ["N", 0.1667, 0.8333, 0.1723], ["N", 0.0, 0.0, 0.1723], ["N", 0.1667, 0.3333, 0.1723], ["N", 0.3333, 0.6667, 0.1723], ["N", 0.3333, 0.1667, 0.1723], ["N", 0.5, 0.5, 0.1723], ["N", 0.6667, 0.8333, 0.1723], ["N", 0.5, 0.0, 0.1723], ["N", 0.6667, 0.3333, 0.1723], ["N", 0.8333, 0.6667, 0.1723], ["N", 0.8333, 0.1667, 0.1723], ["Ga", 0.0, 0.5, 0.2123], ["Ga", 0.1667, 0.8333, 0.2123], ["Ga", 0.0, 0.0, 0.2123], ["Ga", 0.1667, 0.3333, 0.2123], ["Ga", 0.3333, 0.6667, 0.2123], ["Ga", 0.3333, 0.1667, 0.2123], ["Ga", 0.5, 0.5, 0.2123], ["Ga", 0.6667, 0.8333, 0.2123], ["Ga", 0.5, 0.0, 0.2123], ["Ga", 0.6667, 0.3333, 0.2123], ["Ga", 0.8333, 0.6667, 0.2123], ["Ga", 0.8333, 0.1667, 0.2123], ["N", 0.1667, 0.6667, 0.2254], ["N", 0.3333, 1.0, 0.2254], ["N", 0.1667, 0.1667, 0.2254], ["N", 0.3333, 0.5, 0.2254], ["N", 0.5, 0.8333, 0.2254], ["N", 0.5, 0.3333, 0.2254], ["N", 0.6667, 0.6667, 0.2254], ["N", 0.8333, 1.0, 0.2254], ["N", 0.6667, 0.1667, 0.2254], ["N", 0.8333, 0.5, 0.2254], ["N", 0.0, 0.8333, 0.2254], ["N", 1.0, 0.3333, 0.2254], ["H", 0.3333, 1.0, 0.2463], ["H", 0.1667, 0.1667, 0.2463], ["H", 0.3333, 0.5, 0.2463], ["H", 0.5, 0.8333, 0.2463], ["H", 0.6667, 0.6667, 0.2463], ["H", 0.6667, 0.1667, 0.2463], ["H", 0.8333, 0.5, 0.2463], ["H", 0.0, 0.8333, 0.2463], ["H", 1.0, 0.3333, 0.2463], ["O", 0.3201, 0.537, 0.7782], ["O", 0.5516, 0.0167, 0.9585], ["O", 0.6703, 0.2258, 0.9235], ["O", 0.2179, 0.7001, 0.8986], ["La", 0.2283, 0.0605, 0.7021], ["La", 0.8486, 0.7447, 0.9449], ["N", 0.3596, 0.2281, 0.9618], ["La", 0.2224, 0.3163, 0.7581], ["La", 0.2526, 0.1973, 0.871], ["O", 0.8422, 0.7677, 0.7601], ["O", 0.3013, 0.9124, 0.7247], ["La", 0.5626, 0.3326, 0.6396], ["O", 0.6776, 0.7226, 0.8478], ["O", 0.4616, 0.8335, 0.7818], ["O", 0.1398, 0.0564, 0.7558], ["O", 0.005, 0.2074, 0.6689], ["O", 0.33, 0.0381, 0.8475], ["O", 0.904, 0.7467, 0.8969], ["La", 0.7686, 0.1, 0.6896], ["O", 0.7231, 0.3467, 0.6091], ["La", 0.7857, 0.4382, 0.7015], ["N", 0.7511, 0.0332, 0.9188], ["O", 0.9456, 0.348, 0.8408], ["La", 0.432, 0.4611, 0.6956], ["O", 0.6101, 0.5893, 0.7926], ["O", 0.0284, 0.5735, 0.6112], ["O", 0.3291, 0.7596, 0.6637], ["N", 0.4291, 0.3346, 0.9051], ["O", 0.4359, 0.6584, 0.7153], ["La", 0.4007, 0.1223, 0.9289], ["O", 0.4768, 0.4396, 0.7396], ["La", 0.2257, 0.0421, 0.8029], ["O", 0.7662, 0.9235, 0.6574], ["O", 0.7968, 0.4177, 0.8064], ["La", 0.017, 0.1624, 0.9342], ["N", 0.0282, 0.6196, 0.8394], ["O", 0.3507, 0.1587, 0.6121], ["O", 0.197, 0.4621, 0.6832], ["N", 0.6828, 0.2809, 0.7422], ["N", 0.7427, 0.2812, 0.6688], ["La", 0.4867, 0.6901, 0.6375], ["La", 0.5472, 0.6929, 0.7567], ["La", 0.1277, 0.827, 0.8738], ["O", 0.682, 0.9687, 0.7332], ["N", 0.8192, 0.1225, 0.6141], ["La", 0.583, 0.8544, 0.8247], ["O", 0.4895, 0.3542, 0.8465], ["O", 0.1944, 0.2613, 0.7097], ["O", 0.196, 0.3366, 0.842], ["O", 0.1372, 0.9343, 0.6611], ["O", 0.782, 0.926, 0.798], ["O", 0.9962, 0.2157, 0.7803], ["La", 0.9596, 0.1452, 0.8268], ["O", 0.8378, 0.2004, 0.9624], ["O", 0.486, 0.1304, 0.7922], ["La", 0.5366, 0.8018, 0.9306], ["O", 0.3506, 0.6638, 0.8343], ["La", 0.8978, 0.7979, 0.6706], ["La", 0.906, 0.354, 0.7615], ["N", 0.6564, 0.8284, 0.6096], ["La", 0.5599, 0.189, 0.8368], ["La", 0.1634, 0.5201, 0.8658], ["O", 0.5027, 0.4991, 0.6149], ["La", 0.825, 0.2319, 0.8863], ["La", 0.0416, 0.7847, 0.7429], ["La", 0.9249, 0.3412, 0.6337], ["La", 0.1975, 0.7803, 0.6345], ["O", 0.0766, 0.5877, 0.7522], ["O", 0.3651, 0.2445, 0.6708], ["La", 0.5161, 0.0247, 0.7515], ["O", 0.9866, 0.1321, 0.8816], ["N", 0.9626, 0.2888, 0.7185], ["La", 0.583, 0.3724, 0.7742], ["O", 0.6235, 0.6616, 0.9135], ["O", 0.1462, 0.3348, 0.6131], ["Si", 0.8867, 0.4587, 0.8357], ["O", 0.9832, 0.9785, 0.9609], ["O", 0.0383, 0.3906, 0.9063], ["N", 0.6731, 0.5129, 0.9743], ["O", 0.6978, 0.0633, 0.8478], ["La", 0.1651, 0.1639, 0.6363], ["O", 0.1931, 0.0196, 0.9024], ["La", 0.2344, 0.6689, 0.7065], ["La", 0.4112, 0.4844, 0.8209], ["Si", 0.0856, 0.3074, 0.6956], ["La", 0.8507, 0.7517, 0.8103], ["La", 0.8365, 0.894, 0.8794], ["O", 0.3419, 0.7231, 0.6085], ["La", 0.4216, 0.4464, 0.9448], ["O", 0.1262, 0.8194, 0.7874], ["O", 0.3467, 0.2874, 0.7914], ["O", 0.1622, 0.353, 0.9603], ["La", 0.1278, 0.5747, 0.9399], ["Si", 0.702, 0.1194, 0.9417], ["O", 0.0648, 0.7344, 0.9622], ["La", 0.218, 0.6727, 0.7952], ["O", 0.6791, 0.7966, 0.964], ["O", 0.7634, 0.4005, 0.8604], ["N", 0.9569, 0.9622, 0.6157], ["O", 0.9956, 0.6597, 0.6939], ["La", 0.6345, 0.5069, 0.882], ["N", 0.3466, 0.6549, 0.9573], ["O", 0.975, 0.9226, 0.7084], ["La", 0.8949, 0.9999, 0.7521], ["N", 0.0143, 0.9581, 0.8364], ["O", 0.66, 0.5337, 0.6762], ["Si", 0.8029, 0.9649, 0.6238]]}, "structure_after_r2scan": {"lattice_angstrom": [[9.567, 5.524, 0.0], [-9.567, 5.524, 0.0], [0.0, 0.0, 48.927]], "sites_fractional": [["Ga", 0.0009, 0.5087, 0.5746], ["Ga", 0.1665, 0.8311, 0.5655], ["Ga", 0.9909, 0.9965, 0.5777], ["Ga", 0.1627, 0.3368, 0.5761], ["Ga", 0.3326, 0.6699, 0.5735], ["Ga", 0.3374, 0.1709, 0.5752], ["Ga", 0.4988, 0.4981, 0.5774], ["Ga", 0.666, 0.8332, 0.5731], ["Ga", 0.503, 0.9979, 0.5674], ["Ga", 0.6727, 0.3342, 0.5735], ["Ga", 0.8307, 0.666, 0.5676], ["Ga", 0.8302, 0.1577, 0.5763], ["N", 0.1673, 0.6661, 0.5584], ["N", 0.3346, 0.0007, 0.5604], ["N", 0.1646, 0.165, 0.5627], ["N", 0.334, 0.5017, 0.5618], ["N", 0.499, 0.8315, 0.5586], ["N", 0.5039, 0.3355, 0.5612], ["N", 0.6631, 0.6631, 0.5603], ["N", 0.8336, 0.9979, 0.5593], ["N", 0.6677, 0.1653, 0.56], ["N", 0.8353, 0.5032, 0.5591], ["N", 0.0002, 0.835, 0.5606], ["N", 0.9944, 0.3357, 0.5619], ["Ga", 0.1667, 0.6638, 0.5191], ["Ga", 0.3348, 0.0029, 0.5192], ["Ga", 0.1654, 0.1667, 0.5223], ["Ga", 0.3333, 0.4991, 0.5217], ["Ga", 0.5, 0.8317, 0.5194], ["Ga", 0.5008, 0.3348, 0.5215], ["Ga", 0.6637, 0.6655, 0.5203], ["Ga", 0.8339, 0.0006, 0.5207], ["Ga", 0.6694, 0.1681, 0.5201], ["Ga", 0.834, 0.4991, 0.5197], ["Ga", 0.9987, 0.8355, 0.5194], ["Ga", 0.9991, 0.3329, 0.5219], ["N", 0.0, 0.5, 0.5073], ["N", 0.1667, 0.8333, 0.5073], ["N", 0.0, 0.0, 0.5073], ["N", 0.1667, 0.3333, 0.5073], ["N", 0.3333, 0.6667, 0.5073], ["N", 0.3333, 0.1667, 0.5073], ["N", 0.5, 0.5, 0.5073], ["N", 0.6667, 0.8333, 0.5073], ["N", 0.5, 0.0, 0.5073], ["N", 0.6667, 0.3333, 0.5073], ["N", 0.8333, 0.6667, 0.5073], ["N", 0.8333, 0.1667, 0.5073], ["Ga", 0.0, 0.5, 0.4673], ["Ga", 0.1667, 0.8333, 0.4673], ["Ga", 0.0, 0.0, 0.4673], ["Ga", 0.1667, 0.3333, 0.4673], ["Ga", 0.3333, 0.6667, 0.4673], ["Ga", 0.3333, 0.1667, 0.4673], ["Ga", 0.5, 0.5, 0.4673], ["Ga", 0.6667, 0.8333, 0.4673], ["Ga", 0.5, 0.0, 0.4673], ["Ga", 0.6667, 0.3333, 0.4673], ["Ga", 0.8333, 0.6667, 0.4673], ["Ga", 0.8333, 0.1667, 0.4673], ["N", 0.1667, 0.6667, 0.4542], ["N", 0.3333, 1.0, 0.4542], ["N", 0.1667, 0.1667, 0.4542], ["N", 0.3333, 0.5, 0.4542], ["N", 0.5, 0.8333, 0.4542], ["N", 0.5, 0.3333, 0.4542], ["N", 0.6667, 0.6667, 0.4542], ["N", 0.8333, 1.0, 0.4542], ["N", 0.6667, 0.1667, 0.4542], ["N", 0.8333, 0.5, 0.4542], ["N", 0.0, 0.8333, 0.4542], ["N", 1.0, 0.3333, 0.4542], ["Ga", 0.1667, 0.6667, 0.4142], ["Ga", 0.3333, 1.0, 0.4142], ["Ga", 0.1667, 0.1667, 0.4142], ["Ga", 0.3333, 0.5, 0.4142], ["Ga", 0.5, 0.8333, 0.4142], ["Ga", 0.5, 0.3333, 0.4142], ["Ga", 0.6667, 0.6667, 0.4142], ["Ga", 0.8333, 1.0, 0.4142], ["Ga", 0.6667, 0.1667, 0.4142], ["Ga", 0.8333, 0.5, 0.4142], ["Ga", 0.0, 0.8333, 0.4142], ["Ga", 1.0, 0.3333, 0.4142], ["N", 0.0, 0.5, 0.4011], ["N", 0.1667, 0.8333, 0.4011], ["N", 0.0, 0.0, 0.4011], ["N", 0.1667, 0.3333, 0.4011], ["N", 0.3333, 0.6667, 0.4011], ["N", 0.3333, 0.1667, 0.4011], ["N", 0.5, 0.5, 0.4011], ["N", 0.6667, 0.8333, 0.4011], ["N", 0.5, 0.0, 0.4011], ["N", 0.6667, 0.3333, 0.4011], ["N", 0.8333, 0.6667, 0.4011], ["N", 0.8333, 0.1667, 0.4011], ["Ga", 0.0, 0.5, 0.3611], ["Ga", 0.1667, 0.8333, 0.3611], ["Ga", 0.0, 0.0, 0.3611], ["Ga", 0.1667, 0.3333, 0.3611], ["Ga", 0.3333, 0.6667, 0.3611], ["Ga", 0.3333, 0.1667, 0.3611], ["Ga", 0.5, 0.5, 0.3611], ["Ga", 0.6667, 0.8333, 0.3611], ["Ga", 0.5, 0.0, 0.3611], ["Ga", 0.6667, 0.3333, 0.3611], ["Ga", 0.8333, 0.6667, 0.3611], ["Ga", 0.8333, 0.1667, 0.3611], ["N", 0.1667, 0.6667, 0.348], ["N", 0.3333, 1.0, 0.348], ["N", 0.1667, 0.1667, 0.348], ["N", 0.3333, 0.5, 0.348], ["N", 0.5, 0.8333, 0.348], ["N", 0.5, 0.3333, 0.348], ["N", 0.6667, 0.6667, 0.348], ["N", 0.8333, 1.0, 0.348], ["N", 0.6667, 0.1667, 0.348], ["N", 0.8333, 0.5, 0.348], ["N", 0.0, 0.8333, 0.348], ["N", 1.0, 0.3333, 0.348], ["H", 0.3333, 1.0, 0.3272], ["H", 0.1667, 0.1667, 0.3272], ["H", 0.3333, 0.5, 0.3272], ["H", 0.5, 0.8333, 0.3272], ["H", 0.6667, 0.6667, 0.3272], ["H", 0.6667, 0.1667, 0.3272], ["H", 0.8333, 0.5, 0.3272], ["H", 0.0, 0.8333, 0.3272], ["H", 1.0, 0.3333, 0.3272], ["Ga", 0.0045, 0.5015, 0.0083], ["Ga", 0.1471, 0.8153, 0.9966], ["Ga", 0.9959, 0.997, 0.9988], ["Ga", 0.1727, 0.3351, 0.9982], ["Ga", 0.3438, 0.6669, 0.996], ["Ga", 0.333, 0.17, 0.9979], ["Ga", 0.5236, 0.5031, 0.0036], ["Ga", 0.6694, 0.8335, 0.0005], ["Ga", 0.5035, 0.0027, 0.998], ["Ga", 0.6637, 0.3533, 0.9982], ["Ga", 0.8162, 0.6486, 0.0032], ["Ga", 0.8318, 0.1728, 0.0006], ["N", 0.1749, 0.6669, 0.0128], ["N", 0.3254, 0.991, 0.0089], ["N", 0.1625, 0.164, 0.0122], ["N", 0.3439, 0.4999, 0.0114], ["N", 0.5026, 0.8373, 0.0121], ["N", 0.4958, 0.3261, 0.016], ["N", 0.6693, 0.6756, 0.0175], ["N", 0.8332, 0.0059, 0.0126], ["N", 0.6642, 0.1765, 0.0113], ["N", 0.8378, 0.4961, 0.0159], ["N", 0.9897, 0.8261, 0.0124], ["N", 0.0048, 0.3334, 0.0133], ["Ga", 0.171, 0.6699, 0.0531], ["Ga", 0.3323, 0.9989, 0.0509], ["Ga", 0.1665, 0.1664, 0.052], ["Ga", 0.3348, 0.5003, 0.0519], ["Ga", 0.5003, 0.8337, 0.052], ["Ga", 0.4991, 0.3316, 0.0542], ["Ga", 0.6666, 0.6682, 0.0554], ["Ga", 0.8334, 0.0, 0.0525], ["Ga", 0.6652, 0.1684, 0.0519], ["Ga", 0.8318, 0.4988, 0.055], ["Ga", 0.999, 0.8331, 0.0524], ["Ga", 0.0009, 0.3311, 0.0537], ["N", 0.0, 0.5, 0.0662], ["N", 0.1667, 0.8333, 0.0662], ["N", 0.0, 0.0, 0.0662], ["N", 0.1667, 0.3333, 0.0662], ["N", 0.3333, 0.6667, 0.0662], ["N", 0.3333, 0.1667, 0.0662], ["N", 0.5, 0.5, 0.0662], ["N", 0.6667, 0.8333, 0.0662], ["N", 0.5, 0.0, 0.0662], ["N", 0.6667, 0.3333, 0.0662], ["N", 0.8333, 0.6667, 0.0662], ["N", 0.8333, 0.1667, 0.0662], ["Ga", 0.0, 0.5, 0.1062], ["Ga", 0.1667, 0.8333, 0.1062], ["Ga", 0.0, 0.0, 0.1062], ["Ga", 0.1667, 0.3333, 0.1062], ["Ga", 0.3333, 0.6667, 0.1062], ["Ga", 0.3333, 0.1667, 0.1062], ["Ga", 0.5, 0.5, 0.1062], ["Ga", 0.6667, 0.8333, 0.1062], ["Ga", 0.5, 0.0, 0.1062], ["Ga", 0.6667, 0.3333, 0.1062], ["Ga", 0.8333, 0.6667, 0.1062], ["Ga", 0.8333, 0.1667, 0.1062], ["N", 0.1667, 0.6667, 0.1192], ["N", 0.3333, 1.0, 0.1192], ["N", 0.1667, 0.1667, 0.1192], ["N", 0.3333, 0.5, 0.1192], ["N", 0.5, 0.8333, 0.1192], ["N", 0.5, 0.3333, 0.1192], ["N", 0.6667, 0.6667, 0.1192], ["N", 0.8333, 1.0, 0.1192], ["N", 0.6667, 0.1667, 0.1192], ["N", 0.8333, 0.5, 0.1192], ["N", 0.0, 0.8333, 0.1192], ["N", 1.0, 0.3333, 0.1192], ["Ga", 0.1667, 0.6667, 0.1592], ["Ga", 0.3333, 1.0, 0.1592], ["Ga", 0.1667, 0.1667, 0.1592], ["Ga", 0.3333, 0.5, 0.1592], ["Ga", 0.5, 0.8333, 0.1592], ["Ga", 0.5, 0.3333, 0.1592], ["Ga", 0.6667, 0.6667, 0.1592], ["Ga", 0.8333, 1.0, 0.1592], ["Ga", 0.6667, 0.1667, 0.1592], ["Ga", 0.8333, 0.5, 0.1592], ["Ga", 0.0, 0.8333, 0.1592], ["Ga", 1.0, 0.3333, 0.1592], ["N", 0.0, 0.5, 0.1723], ["N", 0.1667, 0.8333, 0.1723], ["N", 0.0, 0.0, 0.1723], ["N", 0.1667, 0.3333, 0.1723], ["N", 0.3333, 0.6667, 0.1723], ["N", 0.3333, 0.1667, 0.1723], ["N", 0.5, 0.5, 0.1723], ["N", 0.6667, 0.8333, 0.1723], ["N", 0.5, 0.0, 0.1723], ["N", 0.6667, 0.3333, 0.1723], ["N", 0.8333, 0.6667, 0.1723], ["N", 0.8333, 0.1667, 0.1723], ["Ga", 0.0, 0.5, 0.2123], ["Ga", 0.1667, 0.8333, 0.2123], ["Ga", 0.0, 0.0, 0.2123], ["Ga", 0.1667, 0.3333, 0.2123], ["Ga", 0.3333, 0.6667, 0.2123], ["Ga", 0.3333, 0.1667, 0.2123], ["Ga", 0.5, 0.5, 0.2123], ["Ga", 0.6667, 0.8333, 0.2123], ["Ga", 0.5, 0.0, 0.2123], ["Ga", 0.6667, 0.3333, 0.2123], ["Ga", 0.8333, 0.6667, 0.2123], ["Ga", 0.8333, 0.1667, 0.2123], ["N", 0.1667, 0.6667, 0.2254], ["N", 0.3333, 1.0, 0.2254], ["N", 0.1667, 0.1667, 0.2254], ["N", 0.3333, 0.5, 0.2254], ["N", 0.5, 0.8333, 0.2254], ["N", 0.5, 0.3333, 0.2254], ["N", 0.6667, 0.6667, 0.2254], ["N", 0.8333, 1.0, 0.2254], ["N", 0.6667, 0.1667, 0.2254], ["N", 0.8333, 0.5, 0.2254], ["N", 0.0, 0.8333, 0.2254], ["N", 1.0, 0.3333, 0.2254], ["H", 0.3333, 1.0, 0.2463], ["H", 0.1667, 0.1667, 0.2463], ["H", 0.3333, 0.5, 0.2463], ["H", 0.5, 0.8333, 0.2463], ["H", 0.6667, 0.6667, 0.2463], ["H", 0.6667, 0.1667, 0.2463], ["H", 0.8333, 0.5, 0.2463], ["H", 0.0, 0.8333, 0.2463], ["H", 1.0, 0.3333, 0.2463], ["O", 0.3164, 0.5366, 0.7778], ["O", 0.5529, 0.0168, 0.9593], ["O", 0.6679, 0.223, 0.9239], ["O", 0.2224, 0.7032, 0.8985], ["La", 0.2329, 0.06, 0.7005], ["La", 0.8435, 0.7429, 0.9441], ["N", 0.363, 0.2253, 0.9618], ["La", 0.2247, 0.3152, 0.7578], ["La", 0.2515, 0.1978, 0.8709], ["O", 0.8468, 0.7716, 0.7619], ["O", 0.303, 0.9141, 0.7247], ["La", 0.5682, 0.3383, 0.6402], ["O", 0.6755, 0.723, 0.8488], ["O", 0.4614, 0.8346, 0.7819], ["O", 0.1391, 0.0546, 0.7573], ["O", 0.014, 0.2085, 0.6687], ["O", 0.3321, 0.0413, 0.8492], ["O", 0.8986, 0.7367, 0.8967], ["La", 0.7751, 0.1068, 0.6906], ["O", 0.7233, 0.3471, 0.6088], ["La", 0.8068, 0.4524, 0.6997], ["N", 0.7514, 0.032, 0.9196], ["O", 0.9441, 0.3504, 0.8402], ["La", 0.4413, 0.4661, 0.696], ["O", 0.6107, 0.5921, 0.7931], ["O", 0.0207, 0.5677, 0.6101], ["O", 0.3423, 0.7676, 0.6648], ["N", 0.4278, 0.3328, 0.9057], ["O", 0.4442, 0.662, 0.7153], ["La", 0.398, 0.1217, 0.9279], ["O", 0.4797, 0.4441, 0.7399], ["La", 0.2327, 0.0481, 0.8035], ["O", 0.7722, 0.9338, 0.6575], ["O", 0.7969, 0.4281, 0.8069], ["La", 0.0222, 0.1634, 0.9334], ["N", 0.0294, 0.6231, 0.8403], ["O", 0.3558, 0.1641, 0.6118], ["O", 0.2118, 0.463, 0.6828], ["N", 0.6919, 0.2884, 0.7417], ["N", 0.7486, 0.2867, 0.6693], ["La", 0.4799, 0.6914, 0.6376], ["La", 0.5487, 0.6942, 0.7571], ["La", 0.1288, 0.8287, 0.8735], ["O", 0.6878, 0.9778, 0.7338], ["N", 0.8204, 0.1265, 0.6138], ["La", 0.5832, 0.8578, 0.8253], ["O", 0.4891, 0.3573, 0.8469], ["O", 0.2032, 0.26, 0.7094], ["O", 0.1961, 0.3384, 0.8423], ["O", 0.1382, 0.9445, 0.6599], ["O", 0.7822, 0.9289, 0.7989], ["O", 0.9983, 0.2169, 0.7803], ["La", 0.9596, 0.1487, 0.8268], ["O", 0.8369, 0.2018, 0.9629], ["O", 0.4913, 0.1337, 0.7925], ["La", 0.5367, 0.803, 0.9305], ["O", 0.3496, 0.6647, 0.8344], ["La", 0.8966, 0.806, 0.6682], ["La", 0.9108, 0.3575, 0.7603], ["N", 0.6556, 0.8316, 0.6103], ["La", 0.5633, 0.196, 0.837], ["La", 0.1605, 0.5192, 0.8654], ["O", 0.5045, 0.5, 0.6148], ["La", 0.8227, 0.232, 0.8865], ["La", 0.0514, 0.7973, 0.7454], ["La", 0.9271, 0.3447, 0.6339], ["La", 0.1764, 0.7609, 0.6397], ["O", 0.0734, 0.5928, 0.7491], ["O", 0.3729, 0.2489, 0.6701], ["La", 0.5186, 0.0279, 0.7516], ["O", 0.9857, 0.1409, 0.8816], ["N", 0.9757, 0.2909, 0.7184], ["La", 0.5891, 0.3779, 0.7739], ["O", 0.6209, 0.6564, 0.9151], ["O", 0.1497, 0.3398, 0.6128], ["Si", 0.8874, 0.4635, 0.8359], ["O", 0.9812, 0.9783, 0.9612], ["O", 0.036, 0.3948, 0.9067], ["N", 0.6736, 0.5136, 0.9748], ["O", 0.6968, 0.0684, 0.8477], ["La", 0.1709, 0.1682, 0.6358], ["O", 0.1756, 0.0205, 0.9033], ["La", 0.2419, 0.6691, 0.7065], ["La", 0.4114, 0.486, 0.821], ["Si", 0.0967, 0.3086, 0.6951], ["La", 0.8479, 0.7503, 0.8112], ["La", 0.8476, 0.8998, 0.8791], ["O", 0.3346, 0.7202, 0.6089], ["La", 0.4243, 0.4458, 0.9447], ["O", 0.1365, 0.8248, 0.7886], ["O", 0.3505, 0.2898, 0.7915], ["O", 0.1626, 0.3526, 0.9606], ["La", 0.1294, 0.5793, 0.9392], ["Si", 0.7023, 0.1187, 0.942], ["O", 0.0551, 0.7232, 0.964], ["La", 0.2224, 0.6726, 0.795], ["O", 0.677, 0.7948, 0.9645], ["O", 0.7651, 0.4041, 0.8608], ["N", 0.9553, 0.9627, 0.6156], ["O", 0.0246, 0.6474, 0.6791], ["La", 0.6376, 0.5121, 0.8817], ["N", 0.3485, 0.6625, 0.9578], ["O", 0.9773, 0.9106, 0.7077], ["La", 0.895, 0.0014, 0.7534], ["N", 0.0132, 0.9577, 0.8386], ["O", 0.6739, 0.5427, 0.6758], ["Si", 0.803, 0.9695, 0.6238]]}, "definitions": "The barrier for holes is the channel's valence edge less the insulator's, and that for electrons is the insulator's conduction edge less the channel's. By our own rule, the glass's valence edge passes over one filled level for every 20 anions, which in oxides usually puts it 0.2 to 0.7 eV under the highest, and with nitrogen can put it further. Its conduction edge passes over up to as many empty levels that are spread over fewer than ten atoms.", "run_times": ["r²SCAN and HSE06 on the channel's crystal (4 atoms): 11 s on 16 vCPUs (Intel Xeon).", "melt, quench and vibrations of the glass with PET-MAD, 6 runs (94 atoms): 1,555 to 1,747 s each on 4 vCPUs (AMD EPYC).", "r²SCAN relaxation of the glass in the DFT code, 6 runs (94 atoms): 402 to 794 s each on 16 vCPUs (Intel Xeon).", "levels of the glass in the DFT code, once with HSE06 and twice with dielectric-dependent PBE0, 6 runs (94 atoms): 447 to 612 s each on 16 vCPUs (Intel Xeon).", "melt and quench of the insulator on the channel with PET-MAD, 10 runs (275 atoms): 1,205 to 2,449 s each on 16 vCPUs (AMD EPYC).", "r²SCAN relaxation of the stack in the DFT code, 10 runs (365 atoms): 648 to 1,659 s each on 16 vCPUs (Intel Xeon)."]}